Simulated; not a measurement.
{"formula": "Pd2ZrGa", "space_group": "Fm-3m", "property": "relaxed structure and ground state", "method": {"name": "r²SCAN+D3", "program": "dft", "in_general": "The crystal is relaxed with density functional theory in a plane-wave PAW code, using r²SCAN+D3, with spin. That is r²SCAN, a meta-GGA functional, with the D3(BJ) correction for dispersion forces. DFT starts from a learned potential's guess (PET-MAD or PET-OMat) where that lies near the starting structure, and from the starting structure too where the guess goes far. A few collinear magnetic orders are tried wherever a moment survives, and the relaxation keeps the starting symmetry unless such an order lowers it. All this is at 0 K, for perfectly ordered crystals, without zero-point energy, spin–orbit coupling or a Hubbard U. D3 adds an attraction between pairs of atoms, whose strength goes by their elements and their numbers of neighbours. It is used with Becke–Johnson damping and without its three-body term. D4 has one, but its pair terms differ too, since they depend on charges and have other fitted numbers. In the binding between layers, chains or molecules, that difference outweighed the triples in about half of 38 crystals that we compared. For some elements the pairs' strength can change abruptly with the number of neighbours, which put steps of up to 75 meV per atom in the energies of their measured crystals as we scaled the cells. Such steps turned up with Cr, Mn, Fe, Co, Ni, Ge, Mo, Tc, Ru, Pd, In, Sn, W, Re, Tl and Pb, though seldom with some of them."}, "notes": ["The dispersion term of r²SCAN+D3 can change abruptly with an atom's number of neighbours. As we scaled measured crystals' cells, this put steps of up to 2 meV per atom in the energies of some with Pd. We didn't check this crystal or its elements' references for such a step. One could make its cell and energy wrong."], "values": {"volume_Å3_per_atom": 16.2, "density_g_per_cm3": 9.58, "formation_energy_eV_per_atom": -0.76, "band_gap_eV": 0.0, "magnetic_order": "none"}, "structure": {"cell": {"a": 6.376}, "sites": [["Pd", "8c", 0.25, 0.25, 0.25], ["Zr", "4a", 0, 0, 0], ["Ga", "4b", 0.5, 0.5, 0.5]], "relaxed_in": "r²SCAN+D3", "starting_structure": "a calculated one from the Materials Cloud three-dimensional crystals database, as copied in the data set Massive Atomic Diversity", "before_relaxation": {"space_group": "Fm-3m", "cell": {"a": 6.366}, "sites": [["Pd", "8c", 0.25, 0.25, 0.25], ["Zr", "4a", 0, 0, 0], ["Ga", "4b", 0.5, 0.5, 0.5]]}}, "notes_on_the_results": {"notes": ["Relaxed Pd₂ZrGa: space group Fm-3m, 4 atoms in the primitive cell, 16.20 Å³ per atom, 9.58 g/cm³", "Neighbours: Pd has 4 Ga at 2.76 Å, 4 Zr at 2.76 Å and 6 Pd at 3.19 Å. Zr has 8 Pd at 2.76 Å and 6 Ga at 3.19 Å. Ga has 8 Pd at 2.76 Å and 6 Zr at 3.19 Å.", "Formation energy: −0.760 eV per atom, from fcc Pd (space group Fm-3m, ferromagnetic in r²SCAN+D3, unlike the real metal; the moments lower it by about 10 meV per atom), ω-Zr (space group P6/mmm; r²SCAN+D3 puts this form 16 meV per atom lower than hcp Zr) and α-Ga (space group Cmce).", "Magnetism: no moments. No lower state came from starting with parallel or opposed spins.", "Band gap (r²SCAN+D3): none, so it is a metal. The density of states at the Fermi level, averaged over about 0.1 eV, is 0.64 per eV per atom."]}, "run_times": {"this_calculation": ["r²SCAN+D3 single point, 7 runs: from 3 s (4 atoms, 5×5×5 k-mesh, spin-polarised) to 6 s (8 atoms, 256 k-points, spin-polarised, light settings) on 4 vCPUs (AMD EPYC), summing to 28 s.", "r²SCAN+D3 relaxation, 2 runs (4 atoms): 4 s (8×8×8 k-mesh, 5 steps) and 8 s (15×15×15 k-mesh, 4 steps) on 4 vCPUs (AMD EPYC).", "r²SCAN+D3 single point with band energies (4 atoms, 9×9×9 k-mesh, bands at 132 k-points): 4 s on 4 vCPUs (AMD EPYC).", "s-dftd3, D3 dispersion energies at several volumes (4 atoms): 1 s on 4 vCPUs (Intel Xeon).", "Together these used 3.0 vCPU-minutes."]}}